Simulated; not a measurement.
{"formula": "Sc3Ni4As4", "space_group": "Immm", "property": "relaxed structure and formation energy", "method": {"name": "r²SCAN", "program": "dft", "known_error": "On compounds other than oxides and halides in our tests, it missed measured formation enthalpies by 0.06 eV per atom and volumes by 1.6% on average. Its competing phases and elements may have used any of our builds. Put on one zero, their energies agreed within 0.13 meV per atom in nine of ten, but about one magnetic run in fifty ended in another state."}, "notes": ["A learned potential took the relaxation's first steps, and DFT finished it. No distortion of lower symmetry was looked for, except any that an order of spins or orbitals brings, so the crystal may be unstable against one.", "The hull is built from a list of measured and predicted phases of these elements, in the same method. Most of those were relaxed by a learned potential and then loosely by DFT, which in a few left the potential's cell as it was.", "In our tests the cohesive energies of 22 transition metals missed by 0.4 eV per atom on average, and a compound carries its elements' errors in proportion.", "The states at the Fermi level are averaged over about 0.1 eV.", "A label such as Sc1 counts that element's sites, in the structure's order.", "The formation energy is relative to hcp Sc (ferromagnetic in r²SCAN, unlike the real metal; the moments lower that metal by about 40 meV per Sc atom), ferromagnetic fcc Ni and black As (not its usual form).", "Our list of phases has no other structure of this formula, so none was compared."], "values": {"formation_energy_eV_per_atom": -0.95, "energy_above_hull_meV_per_atom": 16, "cohesive_energy_eV_per_atom": 4.78, "band_gap_eV": 0.0, "states_at_fermi_level_per_eV_per_atom": 0.36, "unenhanced_sommerfeld_coefficient_mJ_per_K2_per_mol_of_atoms": 0.86, "density_g_per_cm3": 6.81, "volume_Å3_per_atom": 14.83, "magnetic_order": "none", "dimensions_of_bonding": 3, "is_polar": false, "nearest_neighbours_Å": {"Ni–As": 2.34, "Sc–As": 2.73}, "neighbours": {"Sc1": "6 As (4 at 2.73 and 2 at 2.77 Å), 8 Ni at 3.25 Å and 4 Sc at 3.66 Å [ScAs₆ octahedron]", "Sc2": "6 As (2 at 2.79 and 4 at 2.87 Å), 6 Ni (2 at 2.84 and 4 at 2.85 Å) and 3 Sc (1 at 3.23 and 2 at 3.66 Å) [distorted ScAs₆ trigonal prism; 2 more As at 3.48 Å]", "Ni": "4 As (1 at 2.34, 2 at 2.39 and 1 at 2.41 Å), 3 Ni (1 at 2.60 and 2 at 2.79 Å) and 3 Sc (1 at 2.84 and 2 at 2.85 Å) [NiAs₄ tetrahedron]", "As1": "2 Ni at 2.34 Å (149° apart), 1 As at 2.73 Å and 6 Sc (2 at 2.73 and 4 at 2.87 Å)", "As2": "6 Ni (4 at 2.39 and 2 at 2.41 Å) and 3 Sc (1 at 2.77 and 2 at 2.79 Å)"}, "lowest_mixture_of_other_formulas": [{"formula": "ScNi4As2", "space_group": "P4_2/mnm", "share_of_atoms": 0.636, "formation_energy_eV_per_atom": -0.608, "structure_is_from": "the Materials Project"}, {"formula": "ScAs", "space_group": "Fm-3m", "share_of_atoms": 0.364, "formation_energy_eV_per_atom": -1.593, "structure_is_from": "the Materials Project"}], "energy_above_that_mixture_meV_per_atom": 16}, "structure": {"cell": {"a": 3.885, "b": 6.572, "c": 12.783}, "sites": [["Sc", "2a", 0, 0, 0], ["Sc", "4j", 0.5, 0, 0.3735], ["Ni", "8l", 0, 0.3019, 0.3237], ["As", "4h", 0, 0.2077, 0.5], ["As", "4i", 0, 0, 0.2166]], "relaxed_in": "r²SCAN", "before_relaxation": {"source": "a calculated one from the Open Quantum Materials Database", "space_group": "Immm", "cell": {"a": 3.91, "b": 6.58, "c": 12.884}, "sites": [["Sc", "2a", 0, 0, 0], ["Sc", "4j", 0.5, 0, 0.3738], ["Ni", "8l", 0, 0.3023, 0.3248], ["As", "4h", 0, 0.2055, 0.5], ["As", "4i", 0, 0, 0.2165]]}}, "notes_on_the_results": {"notes": ["Through its 6 As, Sc1 shares edges with 6 Sc and 8 Ni, and corners with 12 Sc (Sc–As–Sc 136 to 145°) and 4 Ni. Through its 6 As, Sc2 shares faces with 3 Sc, edges with 4 Sc and 6 Ni, and corners with 6 Sc (Sc–As–Sc 136 to 145°) and 8 Ni. Through its 4 As, Ni shares edges with 5 Sc and 3 Ni, and corners with 5 Sc and 10 Ni (Ni–As–Ni 108 to 155°).", "The relaxed crystal is itself among the listed phases, one from OQMD.", "No lower state came from starting with parallel or opposed spins."]}, "run_times": {"relaxation_and_ground_state": ["The learned potential PET-OMat, first guess at the structure, which DFT may not use (11 atoms): 7 s on 4 vCPUs (Intel Xeon).", "r²SCAN single point, 11 runs: from 11 s (11 atoms, 192 k-points, spin-polarised, light settings) to 52 s (22 atoms, 96 k-points, spin-polarised, light settings) on 4 vCPUs, summing to 4.8 min.", "r²SCAN relaxation (11 atoms, 240 k-points, 5 steps): 17 s on 4 vCPUs (Intel Xeon 6975P-C).", "r²SCAN single point with band energies (11 atoms, 300 k-points, bands at 210 k-points): 96 s on 4 vCPUs (AMD EPYC 7R43).", "Together these used 27 vCPU-minutes."]}}